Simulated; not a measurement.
{"formula": "Ca4P2O", "space_group": "I4/mmm", "property": "spin–orbit splittings at the band edges", "method": {"name": "r²SCAN with spin–orbit coupling", "program": "dft", "known_error": "In our tests on 11 semiconductors with no atom heavier than tellurium, r²SCAN's split-off energies were typically 5% under the measured ones (in Carrier and Wei, arXiv:cond-mat/0403409), while its gaps are usually too narrow, and its spin splittings have had only one test against measurement (Sakano et al., arXiv:1205.3005)."}, "notes": ["The bands, and so the gap, were made self-consistent with spin–orbit coupling, with no atom moved.", "The crystal has an inversion, which with time reversal keeps every level twofold, so no band's spins are split.", "Coordinates of k are in the reciprocal axes of the conventional cell.", "The remaining notes are on the crystal's structure and ground state.", "The gap in r²SCAN is typically 20 to 30% too narrow, by our tests."], "structure": {"cell": {"a": 4.486, "c": 15.042}, "sites": [["Ca", "4c", 0, 0.5, 0], ["Ca", "4e", 0, 0, 0.1732], ["P", "4e", 0, 0, 0.3639], ["O", "2a", 0, 0, 0]], "relaxed_in": "r²SCAN", "starting_structure": "a calculated one from the Materials Project"}, "values": {"r²SCAN_gap_without_the_coupling_eV": 1.62, "r²SCAN_gap_with_the_coupling_eV": 1.61, "valence_top_at": "Γ", "conduction_bottom_at": "zone-boundary point k = (0, 0, 1)", "valence_spin_splitting_meV": 0, "valence_spin_splitting_coefficient_α_eV_Å": 0, "conduction_spin_splitting_meV": 0, "conduction_spin_splitting_coefficient_α_eV_Å": 0}, "ground_state": {"method": "r²SCAN", "program": "dft", "energy_above_hull_meV_per_atom": 0, "magnetic_order": "none"}, "notes_on_the_results": {"notes": ["Without the coupling, the valence edge at Γ has three levels within 59 meV. With it, the second pair of levels there lies 51 meV lower than the first, and the third 90 meV lower. The closest fit to one threefold level has a split-off energy of 50 meV. That doesn't count as a value, since unrelated levels can fit so small an energy by chance.", "Without the coupling, the conduction edge isn't a threefold level that lies clear of the other bands, so it gets no split-off energy."]}, "run_times": {"this_property": ["r²SCAN+SOC single point with band energies (7 atoms, 75 k-points, with a search for the band edges): 23 s on 16 vCPUs (AMD EPYC)."]}}